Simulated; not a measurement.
{"formula": "C15H14ClN", "space_group": "Cc", "property": "relaxed structure and formation energy", "method": {"name": "r²SCAN+rVV10", "program": "dft", "known_error": "On molecular and organic crystals with hydrogen in our tests, none with a Hubbard U, it put 14 formation energies 0.1 eV per atom below their measured enthalpies, and made volumes 5% too small, on average. Its competing phases and elements may have used any of our builds. Put on one zero, their energies agreed within 0.13 meV per atom in nine of ten, but about one magnetic run in fifty ended in another state."}, "notes": ["The hull is built from a list of measured and predicted phases of these elements, in the same method. Most of those were relaxed by a learned potential and then loosely by DFT, which in a few left the potential's cell as it was.", "The formation energy leaves out zero-point energy, which matters with so much hydrogen.", "The cohesive energy is relative to free atoms, and not to free molecules.", "An organic compound can lie far above the hull and still keep, since its bonds change only over high barriers.", "The groups are judged by their atoms' distances, and leave out bonds to metals.", "A label such as C1 counts that element's sites, in the structure's order.", "The formation energy is relative to graphite, H₂ molecules, N₂ molecules and Cl₂ molecules.", "Our list of phases has no other structure of this formula, so none was compared.", "In a crystal of molecules, the gap in r²SCAN+rVV10 was typically 35 to 45% narrower than by G₀W₀ in our tests."], "structure": {"cell": {"a": 7.14, "b": 15.029, "c": 11.407, "beta": 96.92}, "sites": [["C", "4a", 0, 0.0055, 0], ["C", "4a", 0.0014, 0.0866, 0.5132], ["C", "4a", 0.0379, 0.4532, 0.9154], ["C", "4a", 0.0474, 0.3651, 0.8799], ["C", "4a", 0.0707, 0.1464, 0.4228], ["C", "4a", 0.3618, 0.4749, 0.6792], ["C", "4a", 0.3656, 0.4337, 0.1961], ["C", "4a", 0.3835, 0.0089, 0.2201], ["C", "4a", 0.3941, 0.0968, 0.186], ["C", "4a", 0.4264, 0.3383, 0.5637], ["C", "4a", 0.43, 0.4372, 0.5811], ["C", "4a", 0.4358, 0.3771, 0.1146], ["C", "4a", 0.4567, 0.0152, 0.8343], ["C", "4a", 0.4765, 0.1609, 0.2652], ["C", "4a", 0.4887, 0.2541, 0.2325], ["H", "4a", 0.0519, 0.2015, 0.803], ["H", "4a", 0.0536, 0.0333, 0.9226], ["H", "4a", 0.0601, 0.1925, 0.1001], ["H", "4a", 0.0946, 0.4736, 1.0035], ["H", "4a", 0.112, 0.316, 0.942], ["H", "4a", 0.1269, 0.108, 0.3539], ["H", "4a", 0.1796, 0.1919, 0.4622], ["H", "4a", 0.3029, 0.4326, 0.7424], ["H", "4a", 0.3066, 0.4051, 0.2709], ["H", "4a", 0.3193, 0.0408, 0.6592], ["H", "4a", 0.3145, 0.3078, 0.6075], ["H", "4a", 0.3399, 0.1167, 0.0973], ["H", "4a", 0.4019, 0.3211, 0.4701], ["H", "4a", 0.4553, 0.3121, 0.8812], ["N", "4a", 0.4326, 0.2846, 0.1294], ["Cl", "4a", 0.4507, 0.1264, 0.8753]], "relaxed_in": "r²SCAN+rVV10", "before_relaxation": {"source": "a measured one from the Crystallography Open Database", "space_group": "Cc", "cell": {"a": 7.285, "b": 15.272, "c": 11.538, "beta": 96.3}, "sites": [["C", "4a", 0, 0.0013, 0], ["C", "4a", 0.0003, 0.0896, 0.5155], ["C", "4a", 0.038, 0.4513, 0.9111], ["C", "4a", 0.0488, 0.3645, 0.8764], ["C", "4a", 0.0718, 0.1498, 0.4276], ["C", "4a", 0.3599, 0.4769, 0.6765], ["C", "4a", 0.3613, 0.4328, 0.195], ["C", "4a", 0.3781, 0.0132, 0.2206], ["C", "4a", 0.391, 0.1001, 0.1872], ["C", "4a", 0.4269, 0.3435, 0.5591], ["C", "4a", 0.4295, 0.4414, 0.5793], ["C", "4a", 0.4316, 0.3763, 0.1152], ["C", "4a", 0.4529, 0.0113, 0.8319], ["C", "4a", 0.4759, 0.1622, 0.2648], ["C", "4a", 0.4872, 0.2549, 0.232], ["H", "4a", 0.0417, 0.2049, 0.7886], ["H", "4a", 0.049, 0.025, 0.9338], ["H", "4a", 0.051, 0.1803, 0.0801], ["H", "4a", 0.0875, 0.4693, 0.987], ["H", "4a", 0.1066, 0.3226, 0.9294], ["H", "4a", 0.1145, 0.1151, 0.3643], ["H", "4a", 0.1748, 0.1844, 0.4655], ["H", "4a", 0.3108, 0.4392, 0.731], ["H", "4a", 0.3141, 0.4095, 0.2621], ["H", "4a", 0.3192, 0.0288, 0.6683], ["H", "4a", 0.3404, 0.316, 0.6075], ["H", "4a", 0.3417, 0.1177, 0.1111], ["H", "4a", 0.3875, 0.3314, 0.4768], ["H", "4a", 0.4727, 0.3108, 0.8957], ["N", "4a", 0.427, 0.2843, 0.1309], ["Cl", "4a", 0.4408, 0.1208, 0.8728]]}}, "values": {"formation_energy_eV_per_atom": -0.036, "energy_above_hull_meV_per_atom": 204, "cohesive_energy_eV_per_atom": 5.02, "band_gap_eV": 2.64, "gap_is_direct": false, "least_direct_gap_eV": 2.67, "density_g_per_cm3": 1.33, "volume_Å3_per_atom": 9.8, "magnetic_order": "none", "covalent_groups_of_non_metals_per_formula_unit": {"C15H14ClN": 1}, "dimensions_of_bonding": 0, "is_polar": true, "nearest_neighbours_Å": {"C–H": 1.08, "C–N": 1.28, "C–C": 1.38, "C–Cl": 1.74}, "neighbours": {"C1, C3, C4, C6, C7, C8 and C9": "1 H at 1.08 to 1.09 Å and 2 C at 1.38 to 1.40 Å (C–C–C 118 to 123°)", "C2, C11 and C14": "3 C at 1.39 to 1.50 Å", "C5 and C10": "3 H at 1.09 to 1.10 Å and 1 C at 1.50 Å", "C12": "2 C at 1.40 and 1.41 Å and 1 N at 1.40 Å", "C13": "2 C at 1.39 Å (122° apart) and 1 Cl at 1.74 Å", "C15": "1 H at 1.10 Å, 1 N at 1.28 Å and 1 C at 1.45 Å (N–C–C 124°)", "H1, H2, H3, H4, H5, H6, H7, H8, H9, H10, H11, H12, H13 and H14": "1 C at 1.08 to 1.10 Å", "N": "2 C at 1.28 and 1.40 Å (117° apart)", "Cl": "1 C at 1.74 Å"}, "lowest_mixture_of_other_formulas": [{"formula": "CH4", "space_group": "I-43m", "share_of_atoms": 0.403, "formation_energy_eV_per_atom": -0.258, "structure_is_from": "the Materials Project"}, {"formula": "C", "share_of_atoms": 0.403}, {"formula": "NH4Cl", "space_group": "P-43m", "share_of_atoms": 0.194, "formation_energy_eV_per_atom": -0.706, "structure_is_from": "the Materials Project"}], "energy_above_that_mixture_meV_per_atom": 204}, "measured": ["Measured at 100 K: a = 7.285 Å, b = 15.272 Å, c = 11.538 Å and β = 96.30° (Fun et al., Acta Crystallographica E, 2011; COD 2231204). The relaxed volume is 4.8% smaller. In the measured cell, the relaxed fractional coordinates put every atom but H within 0.11 Å of its measured place, and every H within 0.29 Å. A measured place of H is often rough, above all where it was found with X-rays, which hardly see H and put it too near the atom that it is bonded to."], "notes_on_the_results": {"notes": ["DFT reaches this structure both by itself and after a learned potential has taken the relaxation's first steps. No distortion of lower symmetry was looked for, except any that an order of spins or orbitals brings, so the crystal may be unstable against one.", "The strongest bonds, judged by their lengths, form separate C₁₅H₁₄NCl groups, and the shortest contact between those is H–H at 2.30 Å. Between atoms other than H it is C–C at 3.42 Å.", "No moments survive from a start with parallel spins.", "The band gap is indirect, from the zone-boundary point k = (0, 1, 0) to the zone-boundary point k = (0.5, 0.5, −0.5). The least direct gap lies at the zone-boundary point k = (0, 1, 0). Here k is in the reciprocal axes of the conventional cell."]}, "run_times": {"relaxation_and_ground_state": ["The learned potential PET-MAD, first guess at the structure, which DFT may not use (62 atoms): 24 s on 4 vCPUs (Intel Xeon).", "r²SCAN+rVV10 single point, 2 runs (62 atoms, spin-polarised): 23 s (16 k-points) and 29 s (18 k-points) on 16 vCPUs (Intel Xeon).", "r²SCAN+rVV10 relaxation, 4 runs (62 atoms): from 15 s (16 k-points, 2 steps) to 62 s (18 k-points, 13 steps) on 16 vCPUs (Intel Xeon), summing to 1.9 min.", "r²SCAN+rVV10 single point with band energies, 2 runs (62 atoms, 16 k-points): 16 s (bands at 46 k-points) and 17 s (bands at 27 k-points) on 16 vCPUs.", "Together these used 55 vCPU-minutes."]}}